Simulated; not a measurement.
{"formula": "Li2V(AsO4)(CO3)", "space_group": "P2_1/m", "property": "band gap", "method": {"name": "HSE06, without phonons or spin–orbit coupling", "program": "dft", "known_error": "In our tests on seven magnetic oxides of Ti or V, HSE06's gap was 0.9 to 2.2 eV wider than the measured one."}, "notes": ["Whether the gap is direct is judged in the zone of the magnetic cell, which is twice as large as the crystal's primitive cell and folds its bands.", "Excitations within a partly filled d shell can absorb light far below this gap.", "The remaining notes are on the crystal's structure and ground state.", "r²SCAN can choose the wrong magnetic order, or give one to a crystal that really has none."], "values": {"band_gap_eV": 3.18, "gap_type": "indirect", "least_direct_gap_eV": 3.37}, "structure": {"cell": {"a": 5.007, "b": 6.481, "c": 8.586, "beta": 93.56}, "sites": [["Li", "4f", 0.2197, 0.0066, 0.2908], ["V", "2e", 0.7984, 0.25, 0.1667], ["C", "2e", 0.7305, 0.25, 0.4472], ["As", "2e", 0.2855, 0.25, 0.9167], ["O", "2e", 0.1652, 0.25, 0.0972], ["O", "2e", 0.5333, 0.25, 0.3382], ["O", "2e", 0.6218, 0.25, 0.9426], ["O", "2e", 0.6914, 0.25, 0.5899], ["O", "2e", 0.9669, 0.25, 0.3927], ["O", "4f", 0.1712, 0.0466, 0.8105]], "relaxed_in": "r²SCAN", "starting_structure": "a calculated one from the Materials Project"}, "ground_state": {"method": "r²SCAN", "program": "dft", "energy_above_hull_meV_per_atom": 80, "band_gap_eV": 0.94, "magnetic_order": "antiferromagnetic"}, "run_times": {"this_property": ["HSE06 single point with band energies (48 atoms, 18 k-points, bands at 7 k-points, spin-polarised): 84 s on 32 vCPUs (Intel Xeon)."]}}